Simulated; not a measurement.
{"formula": "Rb3La2PuO6", "space_group": "C2/m", "property": "relaxed structure and formation energy", "method": {"name": "r²SCAN", "program": "dft", "known_error": "On compounds of Pa to Cm in our tests, with or without rVV10, it missed over 50 measured formation enthalpies by 0.07 to 0.08 eV per atom and 147 volumes by 2.2% on average."}, "notes": ["A learned potential took the relaxation's first steps, and DFT finished it. No distortion of lower symmetry was looked for, except any that an order of spins or orbitals brings, so the crystal may be unstable against one.", "The values with spin–orbit coupling rest on a further run, with no atom moved and the spins started along c. All the others leave it out. With Pa to Cm we haven't tested the coupling's effect on the formation energy against measurement, and it can differ much between functionals and between programs.", "The hull is built from a list of measured and predicted phases of these elements, in the same method. Most of those were relaxed by a learned potential and then loosely by DFT, which in a few left the potential's cell as it was.", "In our tests the cohesive energies of Th to Cm missed by up to 1 eV per atom.", "The density takes Pu's mass number as 244.", "A label such as Rb1 counts that element's sites, in the structure's order.", "The formation energy is relative to bcc Rb, double hcp La, distorted δ-Pu (not its usual form, antiferromagnetic in r²SCAN, unlike the real metal) and O₂ molecules.", "Our list of phases has no other structure of this formula, so none was compared.", "A partly filled 5f shell has several states in r²SCAN, and a calculation can end in one that is up to 0.1 eV per atom above the lowest, with another gap and another ranking of the magnetic orders.", "The moments on plutonium are the spins alone, without the orbital moment, which opposes the spin and is usually as large or larger. The real moments on plutonium, and their order, may be quite different, or they may vanish. With five 5f electrons plutonium's real moment is about 1 μB at most, and with six it is zero, so a larger spin here doesn't mean a larger real moment.", "Plutonium has no stable isotope, so this crystal is radioactive.", "Its gap is called direct or indirect in the zone of the magnetic cell, which is twice as large as the crystal's primitive cell and folds its bands. r²SCAN puts the filled 5f levels of plutonium too high and the empty ones too low, so the real gap may be much wider than r²SCAN's, as it was by 1.5 to 2 eV in our tests of three dioxides.", "With spin–orbit coupling a gap in r²SCAN is usually too narrow, so it needn't be nearer the real one than the gap without.", "r²SCAN can choose the wrong magnetic order, or give one to a crystal that really has none."], "structure": {"cell": {"a": 6.418, "b": 11.071, "c": 6.874, "beta": 108.26}, "sites": [["Rb", "2a", 0, 0, 0], ["Rb", "4g", 0, 0.334, 0], ["La", "4h", 0, 0.1664, 0.5], ["Pu", "2d", 0, 0.5, 0.5], ["O", "4i", 0.2342, 0, 0.6823], ["O", "8j", 0.2235, 0.3374, 0.6811]], "relaxed_in": "r²SCAN", "before_relaxation": {"source": "a calculated one from the Alexandria database", "space_group": "C2/m", "cell": {"a": 6.425, "b": 11.129, "c": 6.926, "beta": 108.01}, "sites": [["Rb", "2a", 0, 0, 0], ["Rb", "4g", 0, 0.3344, 0], ["La", "4h", 0, 0.1667, 0.5], ["Pu", "2d", 0, 0.5, 0.5], ["O", "4i", 0.236, 0, 0.6795], ["O", "8j", 0.2217, 0.3381, 0.6794]]}}, "values": {"formation_energy_eV_per_atom": -2.776, "energy_above_hull_meV_per_atom": 5, "cohesive_energy_eV_per_atom": 5.31, "band_gap_eV": 0.92, "gap_is_direct": true, "least_direct_gap_eV": 0.92, "density_g_per_cm3": 6.26, "volume_Å3_per_atom": 19.32, "magnetic_order": "antiferromagnetic", "kind_of_order_is_decided_in_this_method": true, "net_moment_μB_per_formula_unit": 0.0, "formation_energy_with_spin_orbit_eV_per_atom": -2.771, "band_gap_with_spin_orbit_eV": 0.71, "dimensions_of_bonding": 3, "is_polar": false, "nearest_neighbours_Å": {"Pu–O": 2.39, "La–O": 2.46, "Rb–O": 2.95}, "neighbours": {"Rb1": "6 O (4 at 2.96 and 2 at 3.01 Å) [RbO₆ octahedron, angles 75 to 105°]", "Rb2": "6 O (2 at 2.95, 2 at 2.97 and 2 at 3.02 Å) [RbO₆ octahedron, angles 75 to 104°]", "La": "6 O (4 at 2.46 and 2 at 2.47 Å) [LaO₆ octahedron, angles 80 to 99°]", "Pu": "6 O (4 at 2.39 and 2 at 2.41 Å) [PuO₆ octahedron, angles 82 to 98°]", "O1": "1 Pu at 2.41 Å, 2 La at 2.46 Å and 3 Rb (2 at 2.95 and 1 at 3.01 Å)", "O2": "1 Pu at 2.39 Å, 2 La at 2.46 and 2.47 Å and 3 Rb (1 at 2.96, 1 at 2.97 and 1 at 3.02 Å)"}, "shortest_distances_of_other_pairs_Å": {"Rb–Rb": 3.68, "La–La": 3.68, "La–Pu": 3.69, "Rb–Pu": 3.9, "Rb–La": 3.9}, "lowest_mixture_of_other_formulas": [{"formula": "RbLaO2", "space_group": "R-3m", "share_of_atoms": 0.667, "formation_energy_eV_per_atom": -2.827, "structure_is_from": "the Materials Project"}, {"formula": "RbPu2O4", "space_group": "Pnma", "share_of_atoms": 0.292, "formation_energy_eV_per_atom": -3.072, "structure_is_by_analogy": true}, {"formula": "Rb", "share_of_atoms": 0.042}], "energy_above_that_mixture_meV_per_atom": 5}, "notes_on_the_results": {"notes": ["Through its 6 O, La shares edges with 3 La and 3 Pu. Through its 6 O, Pu shares edges with 6 La. That count leaves out Rb."]}, "run_times": {"relaxation_and_ground_state": ["The learned potential PET-OMat, first guess at the structure, which DFT may not use (12 atoms): 7 s on 4 vCPUs (Intel Xeon).", "r²SCAN single point, 3 runs (12 atoms, spin-polarised): from 44 s (60 k-points, light settings) to 49 s (4×4×4 k-mesh, light settings) on 4 vCPUs (Intel Xeon), summing to 2.3 min.", "r²SCAN single point, 8 runs (spin-polarised): from 14 s to 2.3 min (both of those: 24 atoms, 32 k-points, light settings) on 16 vCPUs, summing to 6.2 min.", "r²SCAN relaxation (12 atoms, 100 k-points, spin-polarised, 7 steps): 2.0 min on 16 vCPUs (Intel Xeon).", "r²SCAN single point with band energies, 3 runs (24 atoms, spin-polarised): from 71 s (32 k-points, bands at 12 k-points) to 4.7 min (90 k-points, bands at 186 k-points) on 16 vCPUs (Intel Xeon), summing to 9.4 min.", "r²SCAN+SOC single point with band energies, 2 runs (24 atoms, 32 k-points): 7.1 min (bands at 12 k-points) and 48 min (with a search for the band edges over many further k-points) on 16 vCPUs (Intel Xeon).", "Together these used 19 vCPU-hours."]}}